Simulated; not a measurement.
{"formula": "ZrOS", "space_group": "P2_13", "property": "core-level shift in X-ray photoemission", "of": {"line": "Zr 3d", "reference": "zirconium, in space group 194"}, "method": {"name": "r²SCAN without spin–orbit coupling, with a core electron taken out of one atom in a supercell of 48 atoms, and the valence electrons relaxed (ΔSCF). Our own script subtracts the reference crystal's result", "program": "VASP 6.6.1, with our DFT code and pydefect 0.10.1 for a charged supercell's images", "known_error": "In our tests on 16 lines of oxides with a gap, 11 shifts were 0.4 to 1.5 eV above the measured ones, by 1.1 on average, and the others, which were Ti's and those of the narrow-gap Bi₂O₂Se, were up to 0.8 below them."}, "notes": ["The hole leaves the supercell charged. The screening part includes a correction of +0.33 eV for its periodic images, with the electrons' permittivity of 7.0 that our DFT code gives in r²SCAN.", "Counted from the valence band's top, as the known error's measurements of such crystals are too, a shift tells as much of that top as of the atom's charge. Counted from the Fermi level, as most spectra are, the line would lie higher by up to that top's real distance from the conduction band. The top is r²SCAN's, whose error differs between kinds of state, so a small shift between two crystals with unlike tops may be the functional's.", "A positive shift is a higher binding energy than the reference's. The initial-state part is from the level's depth in the ground state, and the screening part is positive where the hole is screened less well than in the reference. Satellites, vibrations and surfaces are left out.", "The level's depth is from the crystal's own cell, and the screening part from two runs of the supercell with the same settings, with the hole and without. There the hole's atom is a species of its own, and the others may have softer PAW files.", "The reference was calculated at its measured structure.", "The remaining notes are on the crystal's structure and ground state.", "The gap in r²SCAN is typically 20 to 30% too narrow, by our tests."], "values": {"binding_energy_from_the_valence_band_top_eV": 180.29, "binding_energy_shift_eV": 1.49, "initial_state_part_eV": 0.09, "screening_part_eV": 1.4, "counted_from": "the valence band's top", "reference_counted_from": "the Fermi level"}, "structure": {"cell": {"a": 5.723}, "sites": [["Zr", "4a", 0.3212, 0.3212, 0.3212], ["O", "4a", 0.905, 0.905, 0.905], ["S", "4a", 0.5821, 0.5821, 0.5821]], "relaxed_in": "r²SCAN", "starting_structure": "a measured one from the Crystallography Open Database"}, "ground_state": {"method": "r²SCAN", "program": "our DFT code", "energy_above_hull_meV_per_atom": 0, "magnetic_order": "none"}, "notes_on_the_results": {"notes": ["The remaining notes are on the crystal's structure and ground state.", "An estimate puts this formula's other structure higher. It rests on a stored DFT result in our DFT code's r²SCAN+rVV10, shifted by a fit to the scale of our DFT code's r²SCAN. Only the shift depends on a structure that a learned potential relaxed."]}, "run_times": {"this_property": ["Our DFT code, r²SCAN DFPT permittivity and Born charges with their ground state (12 atoms, 5×5×5 k-mesh, 6×6×6 k-mesh for the field's response in a reduced basis): 94 s on 16 vCPUs (AMD EPYC).", "pydefect, image-charge correction: 2 s on 4 vCPUs (AMD EPYC).", "Its runs, timed or not, include those on its reference."]}}